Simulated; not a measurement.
{"formula": "Pu5Os3", "space_group": "I4/mcm", "property": "Bader charges", "method": {"name": "r²SCAN, with Bader's analysis of the density", "program": "our DFT code", "known_error": "In our tests on over 100 crystals, our DFT code's and VASP's mean charges of an element differed by 0.01 e in the median, and by about 0.3 e at most, in perchlorates, where our DFT code's match a calculation with all the electrons."}, "notes": ["Sites are numbered by element in the order of the structure's list, and are given only where an element's atoms differ by 0.05 e or more.", "A Bader charge is not an oxidation state: in a salt it's usually smaller, and in an alloy it also counts how the atoms share the space.", "Our own script averages the atoms' charges, and gives any maximum of the density on a bond between two like atoms of a non-metal or metalloid to those atoms.", "Electrons between the atoms, as in an electride, count as an atom's unless the density has a maximum there.", "The values leave out spin–orbit coupling.", "The remaining notes are on the crystal's structure and ground state.", "A partly filled 5f shell has several states in r²SCAN, and a calculation can end in one that is up to 0.1 eV per atom above the lowest, with another gap and another ranking of the magnetic orders. In our tests, r²SCAN's volumes for metals with moments on plutonium ran from 6% too small to 10% too large.", "The ground state's moments on plutonium are the spins alone, without the orbital moments that spin–orbit coupling brings. The real moments on plutonium, and their order, may be quite different, and in many such metals they vanish.", "DFT can miss strong correlation in the 5f bands of plutonium, so the real states at the Fermi level may be quite different.", "r²SCAN can give a metal moments that are too large, or that the real one lacks, and can choose the wrong order."], "caution": "The crystal's structure or ground state is in some doubt; see the notes after the results.", "values": {"mean_charges_e": {"Pu": 0.94, "Os": -1.56}, "charges_of_unlike_sites_e": {"Pu1": 0.76, "Pu2": 0.98, "Os1": -1.38, "Os2": -1.65}, "mean_basin_volumes_Å3": {"Pu": 20.4, "Os": 24.4}}, "structure": {"cell": {"a": 10.802, "c": 6.014}, "sites": [["Pu", "4b", 0, 0.5, 0.25], ["Pu", "16k", 0.0876, 0.2143, 0], ["Os", "4a", 0, 0, 0.25], ["Os", "8h", 0.1546, 0.6546, 0]], "relaxed_in": "r²SCAN", "starting_structure": "a measured one from the Crystallography Open Database"}, "ground_state": {"method": "r²SCAN", "program": "our DFT code", "energy_above_hull_meV_per_atom": 16, "magnetic_order": "ferrimagnetic"}, "notes_on_the_results": {"notes": ["The remaining notes are on the crystal's structure and ground state.", "Its cell's c ends 6% longer than in the measured structure from which it began, which is beyond the usual error."]}, "run_times": {"this_property": ["Our DFT code, r²SCAN single point with Bader charges (16 atoms, 256 k-points, spin-polarised): 3.4 min on 16 vCPUs (AMD EPYC)."]}}